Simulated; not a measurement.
{"formula": "Zn2Co3O8", "space_group": "P6_3mc", "property": "altermagnetism and spin splitting", "method": {"name": "r²SCAN+U (U = 2.3 eV on Co)", "program": "dft", "known_error": "Its classing of a given order agreed with a second analysis for all 137 antiferromagnets in our tests, so it is as sure as the calculated order and structure."}, "notes": ["In the calculated order, spins are parallel out to 2.78 Å, and opposed in 2/3 of the Co–Co pairs at 2.87 Å. The real crystal's pattern can be another.", "The remaining notes are on the crystal's structure and ground state.", "In our tests on oxides, the gap in r²SCAN with a U missed measured ones by 0.5 eV on average, and was about as often too wide as too narrow.", "r²SCAN+U can choose the wrong magnetic order, or give one to a crystal that really has none."], "caution": "The crystal's structure or ground state is in some doubt; see the notes after the results.", "values": {"is_altermagnet": false, "largest_spin_moment_within_a_sphere_μB": 0.82, "best_other_order_less_best_altermagnet_meV_per_magnetic_atom": -2.1}, "structure": {"cell": {"a": 5.645, "c": 9.215}, "sites": [["Zn", "2b", "1/3", "2/3", 0], ["Zn", "2b", "1/3", "2/3", 0.3956], ["Co", "6c", 0.1639, 0.8361, 0.6812], ["O", "2a", 0, 0, 0.0746], ["O", "2b", "1/3", "2/3", 0.7886], ["O", "6c", 0.1569, 0.8431, 0.2804], ["O", "6c", 0.4815, 0.5185, 0.5658]], "relaxed_in": "r²SCAN+U (U = 2.3 eV on Co)", "starting_structure": "a calculated one from the Materials Project"}, "ground_state": {"method": "r²SCAN+U", "program": "dft", "energy_above_hull_meV_per_atom": 112, "magnetic_order": "antiferromagnetic"}, "notes_on_the_results": {"notes": ["It isn't an altermagnet, since a translation takes one spin's atoms to the other's, which makes the two spins' bands the same at every k-point. Of the orders that were searched, the best altermagnet lies 2.1 meV per Co higher. That compares the best order of each sort on the structure and k-points of the search's rougher runs, and so leaves out what each gains by relaxing.", "The remaining notes are on the crystal's structure and ground state.", "Learned potentials relaxed some other structures of this formula and put them higher, and DFT didn't calculate them, so one may still be lower."]}}